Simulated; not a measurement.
{"formula": "Mg2In2Te5", "space_group": "P-3m1", "property": "electronic permittivity and Born charges", "method": {"name": "HSE06 perturbation theory, with the ions held, on the structure from r²SCAN+rVV10", "program": "dft", "known_error": "In our tests of HSE06 on 19 crystals without moments, the electronic permittivity was typically 2% from the measured one, and at worst 35% too low."}, "notes": ["The structure's stability wasn't tested in HSE06.", "The values leave out spin–orbit coupling.", "The remaining notes are on the crystal's structure and ground state.", "Without spin–orbit coupling, a narrow gap in r²SCAN+rVV10 of a compound of Sb, Te, Hg or Tl can be too wide as well as too narrow.", "With spin–orbit coupling a gap in r²SCAN+rVV10 is usually too narrow, so it needn't be nearer the real one than the gap without."], "caution": "Some of these results are doubtful; see the notes after them.", "values": {"electronic_permittivity": null, "refractive_index": null, "principal_refractive_indices": null, "birefringence": null, "reflectance_below_the_gap": null, "electronic_polarisability_Å3_per_formula_unit": null, "electronic_permittivity_tensor": null, "born_charges_e": null}, "structure": {"cell": {"a": 4.343, "c": 17.788}, "sites": [["Mg", "2d", "1/3", "2/3", 0.0967], ["In", "2d", "1/3", "2/3", 0.6706], ["Te", "1a", 0, 0, 0], ["Te", "2d", "1/3", "2/3", 0.4049], ["Te", "2d", "1/3", "2/3", 0.8228]], "relaxed_in": "r²SCAN+rVV10", "starting_structure": "a calculated one, made by putting other elements into a structure from the Materials Project or the Crystallography Open Database and relaxing it with the learned potential PET-OMat"}, "ground_state": {"method": "r²SCAN+rVV10", "program": "dft", "energy_above_hull_meV_per_atom": 20, "magnetic_order": "none"}, "notes_on_the_results": {"notes": ["Those differ slightly, which adds to the error of any difference between the runs, and can by itself fail a check.", "The numbers that follow are only as calculated, and are too unsure to count as results. The response to a field didn't converge with the k-points of our usual mesh, and no finer one was run.", "Electronic permittivity ε∞, with the ions held: 7.32 in the plane of a and b and 7.70 along c, with a mean of 7.44. Well below the gap and above the vibrations, the mean gives a refractive index of 2.728, and the birefringence is 0.069, with the higher index for a field along c.", "Born charges in e, as means over directions: Mg +2.53 (principal values +2.20, +2.70 and +2.70), In +2.56 (principal values +2.16, +2.76 and +2.76), Te1 −2.93 (principal values −3.09, −3.09 and −2.62), Te2 −2.00 (principal values −2.45, −2.45 and −1.10), Te3 −1.63 (principal values −1.95, −1.47 and −1.47).", "Where the gap without exact exchange is narrow or closed, as it is here, HSE06's electronic permittivity can be far off.", "The remaining notes are on the crystal's structure and ground state.", "The crystal's relaxation moved far from the starting structure."]}, "run_times": {"this_property": ["HSE06 single point (9 atoms, 36 k-points): 13 s on 16 vCPUs (AMD EPYC).", "HSE06 DFPT permittivity and Born charges with their ground state (9 atoms, 36 k-points): 6.9 min on 32 vCPUs (Intel Xeon).", "r²SCAN DFPT permittivity and Born charges with their ground state (9 atoms, 36 k-points): 3.0 min on 4 vCPUs (Intel Xeon).", "r²SCAN DFPT permittivity and Born charges with their ground state (9 atoms, 98 k-points, 300-point k-mesh for the density and further k-points of its own for the field's response): 89 s on 16 vCPUs (AMD EPYC).", "Together these used 4.3 vCPU-hours."]}}